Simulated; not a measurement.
{"formula": "V2WO8", "space_group": "Cm", "property": "point defect", "of": {"defect": "Nb on W's site"}, "method": {"name": "r²SCAN supercell at one k-point, searched from several starting structures in PBEsol, relaxed in VASP, given its energies by single points in our DFT code, corrected for its size, and set against HSE06's band edges", "program": "VASP 6.6.1 for the supercells' structures, with our DFT code for their energies, our DFT code for the band edges and the permittivity, and pydefect 0.10.1 for the correction", "known_error": "Twenty-four acceptors' levels were 0.26 eV from measured ones on average, and mostly too deep; formation energies were 0.5 eV off for Schottky and Frenkel pairs, nearly all in halides, and a like calculation of neutral oxygen vacancies was 0.8 eV off. All those tests but the oxygen vacancies' had VASP's energies for the supercells, and not our DFT code's. The cells weren't relaxed again in our DFT code, which would usually change the energies only slightly."}, "notes": ["Charges from +3 to −1 were calculated, in a supercell of 99 atoms whose images lie 11.0 Å apart. There, at one mean-value k-point, away from Γ, VASP relaxed 14 defect structures with PBEsol, and then, with r²SCAN, the best at each charge that the defect held. A relaxation stops, often at its first step in the second functional, once it is predicted to gain under 4 meV more in the first or 8 meV in the second, and that gain is counted. One that runs out of steps may have up to 50 meV left. The size correction (after Kumagai and Oba) uses a static permittivity of 6 to 127 by axis.", "Where Nb has a partly filled d or f shell, its levels are less sure, since r²SCAN misplaces such a shell.", "O₂ is taken as no richer than at 1000 K and 1 bar, and all else is at 0 K.", "Its structure at a charge of +1 isn't described here, and may differ by bonds that are broken or made. Only the nearest neighbours are listed, so longer bonds may be left out. In such a compound of V and W, HSE06's gap may be too wide as well as too narrow, and the levels' depths err with it. The edges' error also passes into the formation energies of charged states, and of those with a shallow or localised carrier.", "The remaining notes are on the crystal's structure and ground state.", "The gap in r²SCAN is typically 20 to 30% too narrow, by our tests."], "caution": "Some of these results are doubtful; see the notes after them.", "values": {"host_band_gap_eV": 2.67, "stable_charges": null, "transition_levels": [{"charges": "+2/+1", "above_valence_band_eV": null, "below_conduction_band_eV": null}, {"charges": "+1/-1", "above_valence_band_eV": null, "below_conduction_band_eV": null}], "formation_energy_with_fermi_level_at_valence_band_top_eV": {"+2": null, "+1": null, "-1": 2.74}, "formation_energy_with_fermi_level_in_mid_gap_eV": 1.41, "growth_for_these_energies": {"favours_the_defect": "most", "chemical_potentials_from_elements_at_0_K_eV": {"Nb": -7.6, "W": -5.95}, "in_equilibrium_with": ["the phases into which the crystal would decompose, in its place", "O₂ gas at 1000 K and 1 bar", "solid V₂O₅ from our own calculations", "solid WO₃ from the Materials Project", "solid NbVO₅ from the Materials Project"]}, "unpaired_electrons": {"+2": null, "+1": 0, "-1": 0}}, "structure": {"cell": {"a": 18.967, "b": 3.665, "c": 4.107, "beta": 90.12}, "sites": [["V", "2a", 0, 0, 0], ["V", "2a", 0.3792, 0, 0.2066], ["W", "2a", 0.1899, 0, 0.0252], ["O", "2a", 0.0007, 0, 0.6158], ["O", "2a", 0.0908, 0, 0.0978], ["O", "2a", 0.1898, 0, 0.6052], ["O", "2a", 0.2884, 0, 0.1023], ["O", "2a", 0.3777, 0, 0.5907], ["O", "2a", 0.4806, 0, 0.0955], ["O", "2a", 0.6894, 0, 0.1147], ["O", "2a", 0.8981, 0, 0.112]], "relaxed_in": "r²SCAN", "starting_structure": "a calculated one from the Alexandria database"}, "ground_state": {"method": "r²SCAN", "program": "our DFT code", "energy_above_hull_meV_per_atom": 25, "magnetic_order": "none"}, "notes_on_the_results": {"notes": ["Aligned by the mean electrostatic potential, HSE06's valence-band top lies 0.68 eV below r²SCAN's, and its conduction-band bottom 0.43 eV above r²SCAN's, whose gap is 1.55 eV with the supercell's settings. These values leave out spin–orbit coupling, which hardly changes the ground state's gap. Unless it is said below, a deep level stays put while those edges move, so its depth changes by that edge's shift.", "The formation energies and levels are from single points in our DFT code with r²SCAN, at the same k-point, on the structures that VASP relaxed: the perfect cell's and the defect's at charges of +3, +2, +1 and −1, and also as the trapped hole distorts it. The elements' energies are our DFT code's too, as the chemical potentials are. The structures, the spins, the orbitals that decide which states count and the relaxation that follows a capture are VASP's. So are r²SCAN's own gap and band edges above.", "At a charge of −1, it has 5 O at 1.79 to 1.98 Å, where W had 5 O at 1.73 to 1.90 Å. At a charge of +2, with one unpaired electron and 86% of the atoms' spin on two O, it has 5 O at 1.86 to 2.10 Å, where W had 5 O at 1.73 to 1.90 Å (of which 1 O is now 2.28 Å away), and lies 0.7 Å off the site, and one O atom has moved 1.0 Å off its site, and two O have formed a bond of 1.34 Å.", "These energies put the crystal 25 meV per atom above its competing phases of other formulas, which is within the functional's error, so it is taken as level with them, which narrows the chemical potentials' range or fixes them.", "The following capture's numbers are only for information, and aren't settled, since one of its two states is never stable. At a charge of 0 the defect can capture an electron from the conduction-band bottom, which frees 2.15 eV. The atoms then move, by 2.3 amu^½ Å in mass-weighted distance, and give 1.00 eV to phonons, so the emission peaks at 1.15 eV. Of that relaxation, 0.29 eV is the correction for the cell's size, mostly for the ions' polarisation beyond it. The motion and its forces are only those within the cell. By the forces that set off that motion, the phonons' mean energy is 63 meV, and so the Huang–Rhys factor is 16. That makes the band 0.59 eV wide at half its height in the cold, and 0.64 eV at 300 K. The two states' parabolas cross 0.33 eV up, which is the classical barrier to capture without light. Any error in HSE06's gap passes into these energies. This capture is at the level (0/−1), 0.52 eV above the valence-band top and 2.15 eV below the conduction-band bottom. That isn't among the levels above, since the state at a charge of 0 misses being stable by 0.37 eV where it comes nearest. In that state the hole traps itself. It is shared by two O, which close from 2.63 to 2.42 Å and hold 51% and 31% of its orbital.", "The closed shell at a charge of +1 came out unstable beside a stable open one, from whose structure it wasn't started. So a lower form or spin of it may have been missed, and its energy and levels aren't settled.", "These numbers aren't settled, and are only for information. With the Fermi level at the valence-band top, the formation energy came out at 1.50 eV at a charge of +1.", "With the Fermi level at the valence-band top, the formation energy is 2.23 eV at a charge of 0. By these runs that charge is never stable.", "With two or more holes, this defect may have a lower structure than the search found, since two O atoms can then bond, and not every pair was tried. So the values that this is likeliest to change aren't given, and the others are for the structures that were found."]}, "run_times": {"this_property": ["Our DFT code, r²SCAN single point (11 atoms, 60 k-points): 7 s on 4 vCPUs (AMD EPYC).", "Our DFT code, HSE06 single point with band energies (11 atoms, 64 k-points, bands at 5 k-points): 89 s on 16 vCPUs (AMD EPYC).", "Our DFT code, r²SCAN single point with band energies (11 atoms, 189 k-points, bands at 4 k-points): 16 s on 4 vCPUs (AMD EPYC).", "Our DFT code, r²SCAN DFPT Γ-point phonons, permittivity and Born charges with their ground state (11 atoms, 100 k-points, further k-points of its own for the field's response): 35 s on 16 vCPUs (AMD EPYC).", "Our DFT code, r²SCAN DFPT Γ-point phonons with their ground state (11 atoms, 432 k-points): 59 s on 16 vCPUs (AMD EPYC).", "pydefect, finite-size charge corrections, 25 runs: 2 to 6 s each on 4 vCPUs, summing to 85 s.", "Our DFT code, r²SCAN single point, 6 runs (99 atoms, 1 k-point): from 30 s (charged cell) to 2.8 min (spin-polarised, charged cell) on 4 vCPUs (Intel Xeon), summing to 9.1 min.", "Our DFT code, r²SCAN single point with band energies (11 atoms, 189 k-points, bands at 19 k-points): 20 s on 4 vCPUs (Intel Xeon).", "Its runs, timed or not, include those on the perfect crystal, and any on an element, but not those behind its hull of competing phases."]}}